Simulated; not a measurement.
{"formula": "Y3Co2Ge4", "space_group": "C2/m", "property": "surface energy and work function", "of": {"face": "(1 0 0)", "terminations": ["Ge, with Y at 0.27 Å beneath it as cut", "Y, with Ge at 0.99 Å beneath it as cut"]}, "method": {"name": "r²SCAN on a slab", "program": "dft", "known_error": "In our r²SCAN tests on four faces of Fe and Ni, work functions were 0.25 to 1.0 eV too low, and Fe's mean surface energy matched measurement; other magnets' are untested."}, "notes": ["The slab was started in the crystal's magnetic order, and no other was tried at the face.", "The surface stress is rough: in our test on one face of a metal, it went from 0.8 to 1.9 N/m with the mesh and the thickness.", "The moments are sizes, for each element's outermost atoms, however deep those lie. Each is within a sphere whose radius is about 0.4 of its atom's shortest bond, so a change in that bond at the face changes the value by that alone.", "The cut breaks 23.9 Y–Ge (2.97 to 3.34 Å), 6.0 Y–Co (3.22 Å) and 3.0 Y–Y (3.40 Å) bonds per nm², for the two new faces together.", "The slab's two sides differ, so its energy and stress are their means, and any pair of numbers is in the order of the terminations.", "The slab is bare and stoichiometric. A learned potential (PET-OMat) chose its cut and starting positions, from which r²SCAN relaxed it, with its middle held. A reconstruction may have been missed, and no other thickness was tried.", "The remaining notes are on the crystal's structure and ground state.", "r²SCAN puts the magnetic metals Cr, Fe and Co too low in energy beside many of their compounds, so one that has been made can seem unstable, most of all where that element is among its competing phases.", "r²SCAN can give a metal moments that are too large, or that the real one lacks, and can choose the wrong order."], "values": {"mean_surface_energy_J_per_m2": 1.32, "work_function_eV": [3.5, 3.11], "mean_tensile_surface_stress_averaged_over_directions_N_per_m": 1.2, "outer_atoms_move_out_from_slab_middle_A": [{"Ge": -0.09}, {"Y": -0.27}], "moment_within_spheres_of_topmost_atoms_μB": [{"Co": 1.11}, {"Co": 1.24}], "their_moment_within_spheres_in_the_crystal_μB": [{"Co": 1.21}, {"Co": 1.21}]}, "structure": {"cell": {"a": 10.63, "b": 4.159, "c": 8.05, "beta": 107.89}, "sites": [["Y", "2a", 0, 0, 0], ["Y", "4i", 0.3753, 0, 0.3081], ["Co", "4i", 0.3111, 0, 0.6339], ["Ge", "4i", 0.098, 0, 0.4007], ["Ge", "4i", 0.29, 0, 0.9206]], "relaxed_in": "r²SCAN", "starting_structure": "a calculated one from the Materials Project", "slab": {"atoms": 54, "thickness_A": 15.2, "surface_cell": {"a": 8.05, "b": 8.32, "gamma": 89.8}}}, "ground_state": {"method": "r²SCAN", "program": "dft", "energy_above_hull_meV_per_atom": 19, "magnetic_order": "antiferromagnetic"}, "notes_on_the_results": {"notes": ["Another cut of this face gives 1.3 J/m²."]}, "run_times": {"this_property": ["The learned potential PET-OMat, first guess at the structure, which DFT may not use (18 atoms): 10 s on 4 vCPUs (AMD EPYC).", "The learned potential PET-OMat, screening and relaxations of candidate slabs, 3 runs (at most 96 atoms): from 36 s (1 face) to 5.9 min (17 faces) on 16 vCPUs (AMD EPYC), summing to 7.2 min.", "r²SCAN relaxation in a fixed cell, 4 runs (spin-polarised, cell with vacuum): from 2.1 min (36 atoms, 35 k-points, 5 steps) to 12 min (54 atoms, 25 k-points, 6 steps) on 16 vCPUs (AMD EPYC), summing to 27 min.", "r²SCAN relaxation in a fixed cell (72 atoms, 21 k-points, spin-polarised, cell with vacuum, 6 steps): 11 min on 32 vCPUs (AMD EPYC).", "r²SCAN single point, 8 runs (spin-polarised): from 1.8 min (18 atoms, 637 k-points) to 11 min (54 atoms, 49 k-points, cell with vacuum) on 16 vCPUs (AMD EPYC), summing to 48 min.", "r²SCAN single point (72 atoms, 40 k-points, spin-polarised, cell with vacuum): 7.8 min on 32 vCPUs (AMD EPYC).", "Together these used 32 vCPU-hours.", "These runs were for 5 cuts of its faces together."]}}